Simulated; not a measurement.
{"subject": "a clean grain boundary", "material": "Re (hcp)", "boundary": "(11-21)[1-100] symmetric tilt boundary", "method": "Plane-wave PAW DFT in our DFT code, at 0 K, without vibrations or spin–orbit coupling. The cell is a periodic bicrystal of 40 atoms, with two equivalent boundaries about 13 Å apart. r²SCAN relaxed its atoms (to 0.01 eV/Å, from a shaken start in place of the program's test for saddles) and its third vector, with the other two held at r²SCAN's bulk lattice. The boundary's energy is the bicrystal's excess over the perfect crystal, on the same k-points in the plane. The work of separation is the energy to part one boundary into two faces in the same repeat, so it has no plastic work and no larger reconstruction. The faces are as the cut leaves them, and may keep part of the boundary. r²SCAN relaxed the faces on a coarser mesh, and their energy is on the bicrystal's. The values in PBEsol and RPBE are single points on r²SCAN's structures, scaled evenly to each method's own bulk volume. The bicrystal's mesh has 150 k-points, a Gaussian smearing of 0.15 eV is extrapolated to none, and the smooth cutoff's middle is 450 eV in r²SCAN, 450 eV in PBEsol and 450 eV in RPBE. The search for lower electronic states was on for these energies.", "search": "Potentials only proposed the structures. 3,469 trials, many with annealing, varied the grains' slide and the boundary's number of atoms, in repeats of up to 3 coincidence cells. Most ran on the learned potential NEP89, and the learned potential PET-MAD ranked the best. The first two searches, which were independent, ended on the same energy. No other form came close on the potential, and r²SCAN relaxed this one. The cut is the weakest that the potential found among 23 flat and wavy ones.", "lab_check": "This sort missed its lab check, of clean boundaries in metals. The median of three of our higher-energy boundaries stood for a polycrystal. The energies were measured hot, and ours are at 0 K. Works of separation are unchecked.", "our_tests": "These are of samples from all our crystals. Of 62 boundaries searched again, about three times as long and from other seeds, 4 fell by 3 to 5% in energy and no other by over 1%. In 30, grains 1.7 times as thick changed the energy by 1.3% on average (at most 6.5%), and the excess volume by 0.03 Å (10% of its mean). Relaxing 13 again, with no symmetry and the program's own tolerances and test for saddles, left 12 within 0.5%, while one grain of the other transformed. On six, VASP's r²SCAN was within 3% of our DFT code's in the work of separation, and in the energy within 4%, or 0.003 J/m² for a twin of 0.02.", "doubts": ["Some of these results are doubtful; see the notes after them."], "geometry": {"relation": "The upper grain is the lower one turned by 180° about the boundary's normal.", "disorientation_deg": 34, "lower_grain's_directions": {"x": "[1-100]", "y": "[11-2-6]"}, "r²SCAN_lattice_constants_A": [2.758, 2.758, 4.462], "in_series": ["symmetric tilt about [1-100], at 146° (the tilt angle, which is 0° on (0001))", "twins by 180° about the boundary's normal"]}, "boundary_energy_J_m2": {"r²SCAN": 0.17, "PBEsol": 0.254, "RPBE": 0.203}, "work_of_separation_J_m2": {"r²SCAN": 7.07, "PBEsol": 7.44, "RPBE": 6.21}, "agreement": "The methods agree on the sign of the boundary's energy, and span 49% of r²SCAN's value. The methods agree on the sign of the work of separation, and span 17% of r²SCAN's value.", "r²SCAN_plain_faces": {"about": "r²SCAN relaxed the perfect crystal's slab, 14 Å thick or more and in its smallest repeat, at the flat cut on this plane that the potential found weakest. Where the grains' planes differ, it's the mean of their two slabs. The work to those faces is the work of that cleaving less the boundary's energy.", "work_of_cleaving_the_perfect_crystal_J_m2": 7.24, "work_of_separation_to_those_faces_J_m2": 7.06}, "r²SCAN_form": {"about": "A bond joins atoms within 3.32 Å. An atom is disturbed if its nearest shells, of twelve or more atoms, lie, as a root mean square, over a tenth of the shortest bond from their places in either grain. A hole's radius is the distance from its middle to the nearest nucleus. Counts are for one boundary.", "excess_volume_A3_per_A2": 0.01, "repeat_in_coincidence_cells": 1, "repeat's_area_A2": 22.3, "the_boundary's_plane_is": "no mirror or glide plane", "disturbed_atoms_per_nm2": 22.4, "net_bonds_missing_per_nm2": 0.0, "bonds_cut_in_separation_per_nm2": 58.3, "shortest_distances_A": {"bicrystal": {"Re–Re": 2.56}, "bulk": {"Re–Re": 2.74}}, "roomiest_hole's_radius_A": {"bicrystal": 1.94, "bulk": 1.94}}, "r²SCAN_sites": {"about": "The 4 most disturbed of the boundary's unlike sites, and then the bulk's.", "columns": ["element", "height_over_the_boundary_A", "in_each_repeat", "bonds", "shortest_bond_A", "mean_bond_A", "voronoi_volume_A3", "bader_charge_e"], "rows": [["Re", 0.0, 1, 12, 2.61, 2.76, 14.7, -0.04], ["Re", 0.67, 2, 12, 2.56, 2.77, 14.8, 0.01], ["Re", 1.33, 2, 12, 2.59, 2.77, 14.9, 0.0], ["Re", 2.01, 2, 12, 2.7, 2.75, 14.7, -0.02], ["Re", "bulk", null, 12, 2.74, 2.75, 14.7, 0.0]]}, "r²SCAN_structure": {"about": "The relaxed bicrystal, in Cartesian Å. One boundary lies at z = 13.19, and the other at about 0.", "cell": [[4.777, 0.0, 0.0], [-2.389, 4.67, 0.0], [0.0, 0.0, 26.379]], "atoms": ["Re 2.39 2.56 0.00", "Re 3.69 0.36 0.67", "Re -0.20 3.02 1.33", "Re 1.36 0.91 2.01", "Re 2.18 3.43 2.66", "Re 3.78 1.29 3.29", "Re -0.22 3.85 3.95", "Re 1.38 1.71 4.62", "Re 2.17 4.26 5.27", "Re -1.00 2.14 5.93", "Re 2.17 0.00 6.59", "Re 1.39 2.53 7.26", "Re 4.56 0.41 7.91", "Re -1.01 2.96 8.57", "Re 2.17 0.82 9.24", "Re 1.39 3.38 9.90", "Re -0.21 1.24 10.53", "Re -1.03 3.76 11.18", "Re 2.19 1.65 11.86", "Re 1.30 4.31 12.52", "Re 0.00 2.11 13.19", "Re -1.30 4.31 13.86", "Re 2.58 1.65 14.52", "Re 1.03 3.76 15.20", "Re 0.21 1.24 15.84", "Re -1.39 3.38 16.48", "Re 2.61 0.82 17.14", "Re 1.01 2.96 17.81", "Re 0.22 0.41 18.46", "Re 3.39 2.53 19.12", "Re 2.61 0.00 19.78", "Re 1.00 2.14 20.45", "Re -2.17 4.26 21.10", "Re 3.40 1.71 21.76", "Re 0.22 3.85 22.43", "Re 1.00 1.29 23.09", "Re 2.60 3.43 23.72", "Re 3.42 0.91 24.37", "Re 0.20 3.02 25.05", "Re 1.09 0.36 25.71"]}, "notes_on_the_results": {"doubts": ["So small an energy is sensitive to the k-points. "]}, "run_times": ["search for the boundary's low forms, on the learned potential NEP89 (in LAMMPS) and the learned potential PET-MAD, 2 runs: 306 to 903 s each on 16 vCPUs (AMD EPYC, Intel Xeon).", "r²SCAN relaxation of the bulk, in our DFT code (2 atoms): 26 s on 16 vCPUs (AMD EPYC).", "r²SCAN relaxation of one form of the boundary, with single points of it and of the perfect crystal, in our DFT code (40 atoms): 445 s on 16 vCPUs (Intel Xeon).", "r²SCAN single points of the bicrystal and the perfect crystal, in our DFT code (40 atoms): 585 s on 16 vCPUs (Intel Xeon 6975P-C).", "search for the weakest cut, on the learned potential PET-MAD (40 atoms): 57 s on 16 vCPUs (Intel Xeon).", "r²SCAN relaxation and single point of the cleaved cell, in our DFT code (40 atoms): 462 s on 16 vCPUs (AMD EPYC).", "PBEsol relaxation of the bulk, in our DFT code (2 atoms): 17 s on 16 vCPUs (AMD EPYC).", "PBEsol single points of the bicrystal and the perfect crystal, in our DFT code (40 atoms): 277 s on 16 vCPUs (Intel Xeon).", "PBEsol single point of the cleaved cell, in our DFT code (40 atoms): 435 s on 16 vCPUs (Intel Xeon).", "RPBE relaxation of the bulk, in our DFT code (2 atoms): 18 s on 16 vCPUs (AMD EPYC).", "RPBE single points of the bicrystal and the perfect crystal, in our DFT code (40 atoms): 423 s on 16 vCPUs (Intel Xeon).", "RPBE single point of the cleaved cell, in our DFT code (40 atoms): 233 s on 16 vCPUs (AMD EPYC).", "search for the perfect crystal's weakest flat cut, on the learned potential PET-MAD (22 atoms): 26 s on 8 vCPUs (AMD EPYC).", "r²SCAN relaxation and single point of the cleaved cell, in our DFT code (22 atoms): 347 s on 8 vCPUs (AMD EPYC)."]}